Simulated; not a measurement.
{"formula": "Zr3Ni4Bi4", "space_group": "I-42m", "property": "electric field gradients and quadrupole couplings", "method": {"name": "r²SCAN", "program": "our DFT code", "known_error": "In our tests on 74 crystals, 83 quadrupole couplings of various elements lay typically 10% from the measured ones, and within 25% four times in five, though small ones can be far off."}, "notes": ["The gradients are for atoms at rest. Vzz is the tensor's principal value of largest size. A coupling is the size of eQVzz/h, for the isotope's tabulated quadrupole moment Q (Stone, IAEA, INDC(NDS)-0833, 2021, and for Bi arXiv:2503.19488). A site's number counts its element's sites in the structure's order. The gradients are calculated with harder PAW data than usual, which can change the gradients at elements other than Bi by about a tenth.", "Spin–orbit coupling is left out, which can move the gradients at and beside Bi. In our tests it moved some heavy elements' by next to nothing, and Bi's in Bi₂Se₃ by over half.", "The gradient at Ni is less sure than the known error says. In our repeats of gradients over 0.3 × 10²¹ V/m² that passed our other checks, our DFT code's and VASP's sizes differed by over a quarter at 17 of 48 sites of Ni and 12 of 44 of Ir, against 4% of all others."], "caution": "The crystal's structure or ground state is in some doubt; see the notes after the results.", "values": {"sites": {"Zr1": {"Vzz_1e21_V_per_m2": -1.2, "asymmetry": 0.0, "isotope": "91Zr", "quadrupole_coupling_size_MHz": 5.1, "highest_NQR_line_MHz": 1.53}, "Zr2": {"Vzz_1e21_V_per_m2": -0.75, "asymmetry": 0.0, "isotope": "91Zr", "quadrupole_coupling_size_MHz": 3.18, "highest_NQR_line_MHz": 0.955}, "Ni": {"Vzz_1e21_V_per_m2": -3.1, "asymmetry": 0.17, "isotope": "61Ni", "quadrupole_coupling_size_MHz": 12.1, "highest_NQR_line_MHz": 6.1}, "Bi1": {"Vzz_1e21_V_per_m2": 22.5, "asymmetry": 0.19, "Vzz_axis": "at right angles to c", "isotope": "209Bi", "quadrupole_coupling_size_MHz": 229, "highest_NQR_line_MHz": 38.1}, "Bi2": {"Vzz_1e21_V_per_m2": -22.9, "asymmetry": 0.6, "Vzz_axis": "at right angles to c", "isotope": "209Bi", "quadrupole_coupling_size_MHz": 234, "highest_NQR_line_MHz": 37.9}}}, "structure": {"cell": {"a": 6.205, "c": 12.228}, "sites": [["Zr", "2a", 0, 0, 0], ["Zr", "4d", 0, 0.5, 0.25], ["Ni", "8i", 0.2345, 0.2345, 0.1301], ["Bi", "4c", 0, 0.5, 0], ["Bi", "4e", 0, 0, 0.2682]], "relaxed_in": "r²SCAN", "starting_structure": "a calculated one from the Open Quantum Materials Database"}, "ground_state": {"method": "r²SCAN", "program": "our DFT code", "energy_above_hull_meV_per_atom": 0, "magnetic_order": "none"}, "notes_on_the_results": {"notes": ["By Löwdin's projections, Bi1's p orbital along the axis of Vzz holds 1.23 electrons, and the two across it 1.27 each on average; Bi2's p orbital along the axis of Vzz holds 1.29 electrons, and the two across it 1.21 each on average. These counts move charge from anions to cations, so they compare only between sites with like neighbours, and to about 0.03 electron. In our tests an imbalance of under 0.2 electron followed the gradient poorly.", "The remaining notes are on the crystal's structure and ground state.", "Spin–orbit coupling narrows the gap in r²SCAN little, if at all. In our tests on such compounds of Pb, Bi or Po, that gap was typically 20 to 30% narrower than HSE06's, which may itself be too wide."]}, "run_times": {"this_property": ["Our DFT code, r²SCAN single point with electric field gradients (11 atoms, 200 k-points, 800 eV cutoff): 56 s on 4 vCPUs (AMD EPYC).", "Our DFT code, r²SCAN single point (11 atoms, 200 k-points): 39 s on 4 vCPUs (AMD EPYC).", "Together these used 6.3 vCPU-minutes."]}}